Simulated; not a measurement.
{"formula": "Ca3PtAl3Si2", "space_group": "P-62m", "property": "optical response and colour of a metal", "method": {"name": "r²SCAN", "program": "dft", "known_error": "In our tests on 21 metals, its reflectance near 633 nm missed the measured one by 4 percentage points in the median, but by 19 to 28 in copper, TiN and AuAl₂, and in an earlier test by 38 in VN."}, "notes": ["The spectrum is that of independent particles, without local fields or spin–orbit coupling. The free electrons' damping isn't calculated, but taken as 0.1 eV. The transitions between bands are smeared by 0.1 eV, and their lifetimes, which would smooth peaks and dips, are left out.", "A reflectance is a flat surface's at normal incidence, and the colour is that of its mirror reflection in daylight. They and ε are means over polarisations. The film is free-standing and has that mean ε, and the sunlight is AM1.5G. The sphere is far smaller than the wavelength, and a value for a range is a mean over photon energy. The dip is the lowest clear local minimum from 390 to 750 nm, and its place is only rough.", "The lowest plasmon is taken as the first energy at which ε₁ rises through zero with an ε₂ under 2, or under 5 if that zero is sharp. The strongest peak of energy loss can lie far higher. Over 8 eV ε₁ often grazes zero, so the plasmon can be many eV wide, and another zero could have counted. Its energy hasn't been tested against measurement."], "structure": {"cell": {"a": 6.898, "c": 4.347}, "sites": [["Ca", "3f", 0.4261, 0, 0], ["Pt", "1a", 0, 0, 0], ["Al", "3g", 0.7665, 0, 0.5], ["Si", "2d", "1/3", "2/3", 0.5]], "relaxed_in": "r²SCAN", "starting_structure": "a calculated one from the Open Quantum Materials Database"}, "values": {"unscreened_plasma_energy_of_free_electrons_eV": 3.31, "least_unscreened_plasma_energy_over_polarisations_eV": 2.83, "polarisation_of_plasmon_and_onset": "across c", "lowest_plasmon_eV": 14.07, "interband_onset_eV": null, "reflectance_percent": {"450 nm": 42, "550 nm": 53, "633 nm": 51, "650 nm": 50}, "permittivity_at_633_nm": {"ε1": 6.6, "ε2": 22}, "dip_in_reflectance": {"wavelength_nm": 450, "reflectance_percent": 42}, "interband_ε2": {"0.5 eV": 12, "0.75 eV": 6.7, "1 eV": 8.8, "1.25 eV": 17, "1.5 eV": 29, "2 eV": 22, "3 eV": 19, "5 eV": 7.3}, "colour_CIELAB": {"L*": 77, "a*": -4, "b*": 7, "C*": 8}, "sunlight_absorbed_by_an_opaque_piece_percent": 50, "daylight_through_a_10_nm_film_percent": 22, "width_of_hyperbolic_range_eV": 0.0, "absorption_of_a_small_sphere_in_water_um2_per_um3": {"400 to 700 nm": 14, "700 to 1350 nm": 3.6}, "mean_interband_ε2_from_800_to_2500_nm": 14}, "ground_state": {"method": "r²SCAN", "program": "dft", "energy_above_hull_meV_per_atom": 18, "magnetic_order": "none"}, "notes_on_the_results": {"notes": ["The free electrons' plasma energy is 3.31 eV (3.5 across c and 2.8 along c). The plasmon is given for light polarised across c, where the crystal conducts best. That polarisation's ε₁ first rises through zero at 0.71 eV, but with an ε₂ of 9.4 that is too damped to count as a plasmon. The lowest zero that is sharp, or has little loss, is the plasmon at 14.07 eV.", "Up to 8 eV, the mean ε₂ of the transitions between bands has local peaks of 12 at 0.5 eV, 29 at 1.5 eV and 19 at 3.0 eV. For light polarised across c, the ε₂ of the transitions between bands is already over 1 at 0.3 eV, the lowest energy that is looked at, so no onset is given. A clear window, in which it stays under 1 just above the plasmon, is looked for only where the plasmon lies under 5 eV.", "At 633 nm, depending on the polarisation, it reflects 48% across c and 56% along c, a contrast of 9 points by the unrounded values.", "Between 0.5 and 5 eV, a small sphere of it in water absorbs with its most prominent peak at 2.65 eV, where its cross-section for each volume is 21 μm² per μm³ and ε is −0.65 + 8.6i for the polarisation that absorbs most. By 5 eV that cross-section has risen further, to 77. The sphere's plasmon needs ε₁ near −3.5 and a small ε₂.", "From 2.99 eV to 4.52 eV, ε₁ is negative for one polarisation and positive for another, and that is the widest of several such stretches. But to count as hyperbolic it has to be larger in size than ε₂ in both, and no such range is 0.05 eV wide. Within that stretch it comes nearest at 3.67 eV, where ε is −5.0 + 10i across c and 3.6 + 7.6i along c."]}, "run_times": {"this_property": ["r²SCAN single point with independent-particle optics (9 atoms, 490 k-points, 105 bands, k·p interpolation between the k-points): 64 s on 4 vCPUs (AMD EPYC)."]}}